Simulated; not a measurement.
{"formula": "Tb3Ru4Al12", "space_group": "P6_3/mmc", "property": "electric field gradients and quadrupole couplings", "method": {"name": "r²SCAN", "program": "our DFT code", "known_error": "In our tests on 74 crystals, none a known magnet or with a U, 83 quadrupole couplings lay typically 10% from the measured ones, but small ones can be far off, and in four salts with nearly degenerate d orbitals Fe's Mössbauer splittings were mostly 1.6 to 3 times too large."}, "notes": ["The gradients are for atoms at rest. Vzz is the tensor's principal value of largest size. A coupling is the size of eQVzz/h, for the isotope's tabulated quadrupole moment Q (Stone, IAEA, INDC(NDS)-0833, 2021). A site's number counts its element's sites in the structure's order.", "The gradients are those of the magnetic state, whose order, uneven filling of the orbitals or slight distortion can give a site a gradient or an asymmetry that the structure's symmetry forbids. Where it makes a site's atoms differ, the largest is given. An NQR line leaves out the hyperfine field of that order, which would split it.", "In our tests on five metals of lanthanides with 4f in the core, each relaxed in both codes, our DFT code's and VASP's gradients at atoms other than the lanthanide and Pt differed by up to a quarter, and small ones and their asymmetries by more.", "Any hyperfine field from the 4f moments of Tb is left out.", "The remaining notes are on the crystal's structure and ground state.", "Tb is calculated as trivalent, with its 4f electrons held in the core, so their moment and levels are left out. Its PAW file is pslibrary's, regenerated with an added f projector that was set by agreement with VASP."], "caution": "Some of these results are doubtful; see the notes after them.", "values": {"sites": {"Tb": {"Vzz_1e21_V_per_m2": null}, "Ru1": {"Vzz_1e21_V_per_m2": 3.26, "asymmetry": 0.0, "isotope": "101Ru", "quadrupole_coupling_size_MHz": 36.3, "highest_NQR_line_MHz": 10.9}, "Ru2": {"Vzz_1e21_V_per_m2": -3.36, "asymmetry": 0.38, "isotope": "101Ru", "quadrupole_coupling_size_MHz": 37.4, "highest_NQR_line_MHz": 10.9}, "Al1": {"Vzz_1e21_V_per_m2": -4.79, "asymmetry": 0.0, "Vzz_axis": "along c (towards a neighbouring Ru)", "isotope": "27Al", "quadrupole_coupling_size_MHz": 17.0, "highest_NQR_line_MHz": 5.09}, "Al2": {"Vzz_1e21_V_per_m2": 3.63, "asymmetry": 0.0, "Vzz_axis": "along c", "isotope": "27Al", "quadrupole_coupling_size_MHz": 12.9, "highest_NQR_line_MHz": 3.86}, "Al3": {"Vzz_1e21_V_per_m2": -2.47, "asymmetry": 0.83, "Vzz_axis": "along c", "isotope": "27Al", "quadrupole_coupling_size_MHz": 8.75, "highest_NQR_line_MHz": 2.38}, "Al4": {"Vzz_1e21_V_per_m2": 2.08, "asymmetry": 0.06, "Vzz_axis": "along c", "isotope": "27Al", "quadrupole_coupling_size_MHz": 7.36, "highest_NQR_line_MHz": 2.21}}}, "structure": {"cell": {"a": 8.775, "c": 9.519}, "sites": [["Tb", "6h", 0.1933, 0.3866, 0.25], ["Ru", "2a", 0, 0, 0], ["Ru", "6g", 0.5, 0, 0], ["Al", "2b", 0, 0, 0.25], ["Al", "4f", "1/3", "2/3", 0.0084], ["Al", "6h", 0.5612, 0.1224, 0.25], ["Al", "12k", 0.1624, 0.3248, 0.5766]], "relaxed_in": "r²SCAN", "starting_structure": "a calculated one from the Materials Project"}, "ground_state": {"method": "r²SCAN", "program": "our DFT code", "energy_above_hull_meV_per_atom": 0, "magnetic_order_without_4f_moments": "ferromagnetic", "kind_of_order_is_decided_in_this_method": false}, "notes_on_the_results": {"notes": ["In 10²¹ V/m², Vzz comes out as +13.9 (asymmetry 0.04) at Tb. That isn't given as a value, since the 4f electrons are frozen as a round shell, which leaves out their own gradient.", "By Löwdin's projections, Al1's p orbital along the axis of Vzz holds 0.80 electrons, and the two across it 0.65 each on average; Al2's p orbital along the axis of Vzz holds 0.64 electrons, and the two across it 0.74 each on average; Al3's p orbital along the axis of Vzz holds 0.79 electrons, and the two across it 0.71 each on average. These counts move charge from anions to cations, so they compare only between sites with like neighbours, and to about 0.03 electron. In our tests an imbalance of under 0.2 electron followed the gradient poorly.", "At Ru1 and Ru2, a coarser mesh of k-points may change the gradient by up to a quarter, or by 0.04 × 10²¹ V/m² where it is small.", "Where the asymmetry is near 1, Vzz's sign and axis say little.", "The remaining notes are on the crystal's structure and ground state.", "The magnetic order is undecided, since the lowest states are too close to rank with confidence. DFT often gives a metal weak moments, outside its 4f shells, that the real one lacks, so this one's may not be real. In the real crystal, ordered 4f spins can induce such weak moments, and set their order."]}, "run_times": {"this_property": ["Our DFT code, r²SCAN single point with electric field gradients, 2 runs (38 atoms, spin-polarised): 38 s (5×5×5 k-mesh) and 67 s (6×6×6 k-mesh) on 16 vCPUs (AMD EPYC).", "Our DFT code, r²SCAN single point (38 atoms, 6×6×6 k-mesh, spin-polarised): 83 s on 16 vCPUs (AMD EPYC).", "Together these used 50 vCPU-minutes."]}}